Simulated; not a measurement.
{"property": "capture of carriers at a defect's level", "host": "silicon", "formula": "Si", "space_group": "Fd-3m", "defect": "Al on a site of Si next to Au on a site of Si", "symbol": "Al_Si–Au_Si", "level": "(-1/-2)", "series": ["Capture at the levels of Al_Si–Au_Si in silicon", "Capture at the (-1/-2) level of Al_Si in silicon, alone and with a neighbouring defect", "Capture at the (-1/-2) level of Au_Si in silicon, alone and with a neighbouring defect"], "method": "Every value is calculated by DFT, and not measured, in our plane-wave PAW DFT code. Each is under its method's name: the screened hybrid HSE06; DD-r²SCAN, which is r²SCAN with a share of 1/ε∞ = 0.089 of unscreened exact exchange; the middle-range hybrid HISS; or plain r²SCAN, whose gap is too narrow. The cell has 216 sites, on r²SCAN's lattice, with a shifted 2×2×2 k-mesh and smooth cutoffs centred on 330 eV (HSE06 and HISS) and 420 eV (DD-r²SCAN and r²SCAN). Each charge's start came from a search of many sites, shapes and spins in r²SCAN and HSE06, on an earlier build. HSE06 relaxed those starts. To find two states that a downhill path joins, one charge's structure is then given the other charge and relaxed. Each method relaxed both states at those spins, and followed each along the line through the minima, with closed shells kept unpolarised. Lower electronic states were searched for at both minima's structures, and not at the other points. The points take a looser SCF tolerance than the default, which moved a test's energy by under 0.2 meV. Where the carrier leaves its orbital on the defect, the difference of the two curves is extended as a straight line. Levels have Kumagai and Oba's correction (Phys. Rev. B 89, 195205), and count from that method's own band edges. Cross-sections follow Alkauskas, Yan and Van de Walle (Phys. Rev. B 90, 075202), on each method's anharmonic curves. All take HSE06's electron–phonon coupling with the bands within 26 meV of the edge, uncorrected for the cell's charge, and a point charge's Sommerfeld factor at HSE06's harmonic mean mass. That analysis is by our own code. There is no spin–orbit coupling, dispersion term, vibrational entropy or narrowing of the gap by vibrations.", "lab_check": {"result": "This kind missed most of the marks that were set before it was compared with measurements. Only its levels passed. The figures are HSE06's, mostly for Si, Ge and GaN, and no gate oxide or silicon nitride was checked.", "levels": "Passed in HSE06 and DD-r²SCAN, and missed in the other two. 55 of 57 were found, and missed by 0.13 eV on average (10% of the gap), and by up to 0.67. DD-r²SCAN's missed by 0.13, HISS's by 0.18 and r²SCAN's by 0.28. Differences within a host missed by 0.14 eV, which is 90% of their mean size, though those over 0.2 eV had the right sign in 93% of pairs. The only three in oxides (Ga₂O₃ and ZnO) were all about 0.4 eV too shallow (34 to 71% of their depth). HSE06's gaps of GaN and AlN are 8% too narrow, and the other hybrids' 5 to 16% too wide. Oxides' gaps may be further off.", "relaxation_energies": "Missed. 20 were too large by 0.17 eV on average (53% of the measured mean), as an offset and not a factor, and the other hybrids' were larger still. In GaN about 0.07 eV of that comes from how the measured ones are defined. Changes within a host were good to 28%, and those over 0.1 eV had the right sign in 96% of pairs. Ten phonon energies were 37% too low, largely as they leave out the ions beyond the cell.", "light": "Missed. All 16 energies were too low, by 0.45 eV on average (17%; DD-r²SCAN's missed by 12% and HISS's by 11%) and by up to 1.3 in ZnO, though changes over 0.2 eV within a host all had the right sign. Ten widths in GaN were within 11% on average, but their order was unreliable.", "cross_sections": "Missed badly. 30 of 44 got a value. The 16 that release under three times their relaxation energy were off by a median factor of 10, and by up to 10⁵. The other 14 were off by a median factor of about 6,000, and by up to 10¹⁰ or more, nearly all too low, as were all 7 at attractive centres.", "barriers": "Missed. The cross-sections' own had a value for only 11, which missed by 0.02 eV on average, or as much as their size. Of the 16 classical barriers on the curves, 8 were under 0.1 eV, and the rest were 0.12 to 2.3 eV. So a high barrier or a small cross-section here doesn't show that the real capture is slow."}, "known_error": "A random sample, of 69 levels of 25 defects, was repeated in HSE06 in a cell about twice as large, at one k-point. In gaps over 2 eV the levels moved by 0.3% of the gap on average, the relaxation energies by 1.5% of their mean and the barriers by 5% of theirs. In narrower gaps those were 1.3%, 7% and 27%, the last mostly in a few cases. Cross-sections typically moved under twofold, but at worst by over 10⁵ (in Ge). By the later, fuller set of those repeats, about one in nine distances between the minima, and one in seven Huang–Rhys factors, moved by 10% or more. Searching 26 crossings in all coordinates changed their barriers by about 20% of their mean, and lowered 5 by over 0.1 eV. In a small cell, VASP's HSE06 repeated 172 sums of the two relaxation energies to 0.3% of their mean in the wider gaps, and to 0.5% in the narrower. In one more it ended in another electronic state, and was 55% higher. A barrier that rests on an extended curve is rough. Searching 61 defects again, with three times the random moves, found a lower state at 7 of their 183 stable charges (4%).", "definitions": "Q is the mass-weighted distance along the straight line from the higher charge's minimum (x = 0) to the lower's (x = 1). A charge's relaxation energy is its energy at the other's structure above its own minimum. Its phonon energy is from the cell's curvature along Q about that minimum, and its Huang–Rhys factor counts the phonons in its relaxation. A barrier on the curves is the least classical energy at which the two states meet, with the carrier at its band's edge. Tunnelling or a crossing off the line can make a real activation energy far lower, and a repulsive centre's field adds to it. Marcus's is (released − λ)²/4λ, for the mean relaxation energy λ, where the two are within twofold. A capture is inverted if it releases more than the final charge's relaxation energy. Light's energies are vertical ones, between the level and that band's edge. They're given where they lie in the gap and both charges keep the carrier on the defect, and don't show that it glows. A width is at half height, for a Gaussian. It takes one vibration along the line for all those in the cell, and so is narrower than they would give wherever soft and stiff ones both take part. A cross-section is for direct capture by many phonons alone, into one final structure, and is the coefficient over √(3kT/m), with the density-of-states mass. It leaves out capture through excited or hydrogen-like states, other vibrations, Auger capture and light, so a real one can be far larger. The carrier is taken to be in its band, though many oxides trap holes by themselves. A host's atom between the sites, with an empty site beside it, has sometimes just swung aside by about 1 Å, with its bonds whole. A small v is a vacancy.", "notes_with_values_in_HSE06_unless_they_name_another_method": ["Some of these results are doubtful; see the notes after them."], "band_gap_eV": {"HSE06": 1.14, "DD-r²SCAN": 1.15, "HISS": 1.42, "r²SCAN": 0.77}, "level_above_valence_band_eV": {"HSE06": 1.0, "DD-r²SCAN": 1.01, "HISS": 1.19, "r²SCAN": 0.82}, "distance_between_the_minima_u½Å": {"HSE06": 2.29, "DD-r²SCAN": 2.17, "HISS": 2.26, "r²SCAN": 2.06}, "longest_move_of_an_atom_Å": {"HSE06": 0.12, "DD-r²SCAN": 0.11, "HISS": 0.12, "r²SCAN": 0.1}, "states": [{"charge": -1, "net_spin_μB": 1, "structure_in_HSE06": "One Al lies on a 4-fold site of Si, with 3 Si at 2.43 to 2.44 Å and 1 Au at 2.53 Å. One Au lies 0.31 Å from a 4-fold site of Si, with 3 Si at 2.37 to 2.43 Å and 1 Al at 2.53 Å. Those two atoms are 2.53 Å apart.", "relaxation_energy_eV": {"HSE06": 0.14, "DD-r²SCAN": 0.13, "HISS": 0.16, "r²SCAN": 0.08}, "phonon_energy_meV": {"HSE06": 15, "DD-r²SCAN": 15, "HISS": 16, "r²SCAN": 15}, "Huang_Rhys_factor": {"HSE06": 9.1, "DD-r²SCAN": 8.4, "HISS": 9.7, "r²SCAN": 5.4}}, {"charge": -2, "net_spin_μB": 0, "structure_in_HSE06": "One Al lies on a 4-fold site of Si, with 3 Si at 2.44 Å and 1 Au at 2.49 Å. One Au lies 0.32 Å from a 4-fold site of Si, with 3 Si at 2.36 Å and 1 Al at 2.49 Å. Those two atoms are 2.49 Å apart.", "relaxation_energy_eV": {"HSE06": 0.14, "DD-r²SCAN": 0.13, "HISS": 0.15, "r²SCAN": 0.11}, "phonon_energy_meV": {"HSE06": 15, "DD-r²SCAN": 15, "HISS": 16, "r²SCAN": 15}, "Huang_Rhys_factor": {"HSE06": 9.1, "DD-r²SCAN": 8.4, "HISS": 9.5, "r²SCAN": 7.4}}], "electron_capture": {"reaction": "Al_Si–Au_Si(-1) + e⁻ → Al_Si–Au_Si(-2)", "centre": "repulsive", "energy_released_eV": {"HSE06": 0.14, "DD-r²SCAN": 0.14, "HISS": 0.23, "r²SCAN": -0.04}, "barrier_on_the_curves_eV": {"HSE06": 0.0, "DD-r²SCAN": 0.0, "HISS": 0.01, "r²SCAN": 0.05}, "Marcus's_barrier_eV": {"HSE06": 0.0, "DD-r²SCAN": 0.0, "HISS": 0.01, "r²SCAN": 0.05}, "emitted_light_eV": {"HISS": 0.08}, "absorbed_light_that_frees_the_carrier_eV": {"HSE06": 0.27, "DD-r²SCAN": 0.27, "HISS": 0.39}, "direct_multiphonon_cross_section_at_300_K_cm²": {"HSE06": 4e-17, "DD-r²SCAN": 3.9e-17, "HISS": 3.9e-17}, "its_range_among_the_hybrids_in_decades": 0.0, "in_HSE06": {"coupling_eV_per_u½Å": 0.0048, "coupling_taken_at": "Al_Si–Au_Si(-2)", "Sommerfeld_factor_at_300_K": 0.034, "coefficient_at_300_K_cm³_per_s": 8.3e-10, "cross_section_cm²": {"150 K": 2.1e-17, "450 K": 4.8e-17}, "its_activation_energy_near_300_K_eV": 0.02}}, "hole_capture": {"reaction": "Al_Si–Au_Si(-2) + h⁺ → Al_Si–Au_Si(-1)", "centre": "attractive", "energy_released_eV": {"HSE06": 1.0, "DD-r²SCAN": 1.01, "HISS": 1.19, "r²SCAN": 0.82}, "barrier_rests_on_an_extended_curve_in": "HSE06, DD-r²SCAN and HISS", "barrier_on_the_curves_eV": {"HSE06": 1.55, "DD-r²SCAN": 1.67, "HISS": 1.9, "r²SCAN": "not found, as too few points count"}, "Marcus's_barrier_eV": {"HSE06": 1.38, "DD-r²SCAN": 1.48, "HISS": 1.73, "r²SCAN": 1.36}, "emitted_light_eV": {"HSE06": 0.87, "DD-r²SCAN": 0.88, "HISS": 1.03, "r²SCAN": 0.74}, "its_width_at_0_K_eV": {"HSE06": 0.1, "DD-r²SCAN": 0.1, "HISS": 0.12, "r²SCAN": 0.05}, "absorbed_light_that_frees_the_carrier_eV": {"HSE06": 1.14, "DD-r²SCAN": 1.13, "HISS": 1.34}, "doubts_on_the_cross_section": "In HSE06 the capture releases over three times its relaxation energy, where one vibration gives far too little, and other routes usually take over. An attractive centre often captures much faster through its hydrogen-like states.", "direct_multiphonon_cross_section_at_300_K_cm²": {"HSE06": "under 1e-24", "DD-r²SCAN": "under 1e-24", "HISS": "under 1e-24"}, "in_HSE06": {"coupling_eV_per_u½Å": 0.017, "coupling_taken_at": "Al_Si–Au_Si(-1)", "Sommerfeld_factor_at_300_K": 14.0}}, "agreement_between_methods": {"the_level_lies": {"in the gap's upper half": "HSE06, DD-r²SCAN and HISS", "outside the gap": "r²SCAN"}, "the_lower_barrier_on_the_curves_is": {"the electron's": "HSE06, DD-r²SCAN and HISS"}, "the_electron's_capture_is": {"inverted": "HSE06, DD-r²SCAN and HISS", "not inverted": "r²SCAN"}, "the_hole's_capture_is": {"inverted": "HSE06, DD-r²SCAN, HISS and r²SCAN"}, "range_of_λ_among_the_hybrids_as_percent_of_its_mean": 18}, "atoms_in_HSE06": {"orbital_that_takes_the_carrier": "By Löwdin's projections at x = 0.5 and one k-point, which can make like atoms differ, it has 31% on Si3 (mostly p), 10% on Au1 (mostly d), 7% on Si1 (mostly p) and 7% on Si2 (mostly p), and 12% on the half of the atoms that is furthest from the defect.", "bonds_and_near_distances_that_change_most_Å_from_-1_to_-2": ["Si3–Au1 2.428 → 2.363", "Al1–Au1 2.531 → 2.486", "Si1–Si7 2.348 → 2.321", "Si8–Si2 2.348 → 2.321", "Si9–Si11 2.356 → 2.333", "Si12–Si10 2.356 → 2.333"], "columns": "atom | place at x = 0, in Å from the defect's middle | move to x = 1, in Å | moments at x = 0 and 1, in μB", "nearest_atoms": ["Al1 | 0.71 -0.71 0.78 | -0.05 0.04 -0.04 | 0.02 0.00", "Au1 | -0.71 0.71 -0.78 | -0.07 0.07 0.07 | 0.20 0.00", "Si1 | -2.04 -0.93 -1.84 | 0.10 0.02 -0.03 | 0.06 0.00", "Si2 | 0.93 2.04 -1.84 | -0.02 -0.10 -0.04 | 0.06 0.00", "Si3 | -1.95 1.95 0.91 | 0.00 0.00 0.08 | 0.20 0.00", "Si4 | 2.13 0.67 2.19 | -0.02 -0.01 -0.01 | 0.01 0.00", "Si5 | -0.67 -2.13 2.19 | 0.01 0.02 -0.01 | 0.01 0.00", "Si6 | 2.13 -2.13 -0.60 | -0.02 0.02 0.01 | 0.03 0.00", "Si7 | -0.62 -2.17 -3.24 | 0.01 -0.02 -0.04 | 0.04 0.00", "Si8 | 2.17 0.62 -3.24 | 0.02 -0.01 -0.04 | 0.04 0.00", "Si9 | -3.32 0.58 2.22 | -0.03 0.03 0.04 | 0.03 0.00", "Si10 | -0.58 3.32 2.22 | -0.03 0.03 0.04 | 0.03 0.00", "Si11 | -4.68 1.94 3.58 | -0.03 0.00 0.03 | 0.03 0.00", "Si12 | -1.94 4.68 3.58 | 0.00 0.03 0.03 | 0.03 0.00"]}, "curves_in_HSE06": {"columns": "x | Q in u½Å | the cell's energy in eV above its own minimum, of Al_Si–Au_Si(-1) | of Al_Si–Au_Si(-2). Brackets mark a point that the curve leaves out, as one charge's electrons are changing their state there or before it, and a dash one that wasn't obtained.", "points": ["-4.17 | -9.57 | 2.588 | –", "-3.06 | -7.03 | 1.399 | (2.029)", "-2.02 | -4.64 | 0.605 | (1.162)", "-0.99 | -2.28 | 0.145 | 0.525", "0.00 | 0.00 | 0.000 | 0.136", "0.25 | 0.57 | 0.008 | 0.077", "0.50 | 1.15 | 0.034 | 0.035", "0.75 | 1.72 | 0.077 | 0.009", "1.00 | 2.29 | 0.136 | 0.000", "2.00 | 4.60 | (0.227) | 0.145", "3.04 | 6.96 | – | 0.608", "4.07 | 9.33 | – | 1.404", "5.15 | 11.81 | – | 2.598"]}, "host_crystal": {"primitive_cell_Å": ["0.0000 2.7221 -2.7221", "-2.7221 -2.7221 0.0000", "0.0000 2.7221 2.7221"], "supercell_matrix": [[-3, -6, -3], [-3, 0, 3], [-3, 0, -3]], "nearest_image_Å": 16.3, "means_over_directions_in_HSE06": {"optical_permittivity": 11.22, "static_permittivity": 11.2}, "masses_of_one_band_and_valley_in_HSE06": {"electron": {"density_of_states": 0.32, "harmonic_mean": 0.26}, "hole": {"density_of_states": 0.57, "harmonic_mean": 0.22}}}, "notes_on_the_results": {"notes_with_values_in_HSE06_unless_they_name_another_method": ["In r²SCAN the level lies outside the gap, so one of the two charges would give up its carrier to a band."]}, "run_times": ["HSE06 relaxation and search for lower electronic states in our DFT code, 3 runs (216 atoms): 32 to 64 s each on one H100.", "HSE06 in our DFT code: both charges' relaxations, the points of both curves, and the searches for lower electronic states (216 atoms): 267 s on one H100.", "HSE06 relaxation of the perfect supercell, and band edges in the primitive cell, in our DFT code (216 atoms): 14 s on one H100.", "HSE06 electron–phonon couplings with the band edges in our DFT code (216 atoms): 263 s on one H100.", "DD-r²SCAN in our DFT code: both charges' relaxations, the points of both curves, and the searches for lower electronic states (216 atoms): 608 s on one H100.", "DD-r²SCAN relaxation of the perfect supercell, and band edges in the primitive cell, in our DFT code (216 atoms): 18 s on one H100.", "HISS in our DFT code: both charges' relaxations, the points of both curves, and the searches for lower electronic states (216 atoms): 351 s on one H100.", "HISS relaxation of the perfect supercell, and band edges in the primitive cell, in our DFT code (216 atoms): 37 s on one H200.", "r²SCAN in our DFT code: both charges' relaxations, the points of both curves, and the searches for lower electronic states (216 atoms): 2,523 s on 32 vCPUs (AMD EPYC).", "r²SCAN relaxation of the perfect supercell, and band edges in the primitive cell, in our DFT code (216 atoms): 38 s on 32 vCPUs (AMD EPYC)."]}